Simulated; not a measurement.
{"formula": "LiAl(PO4)F", "space_group": "P-1", "property": "Bader charges", "method": {"name": "r²SCAN, with Bader's analysis of the density", "program": "our DFT code", "known_error": "In our tests on over 100 crystals, our DFT code's and VASP's mean charges of an element differed by 0.01 e in the median, and by about 0.3 e at most, in perchlorates, where our DFT code's match a calculation with all the electrons."}, "notes": ["A Bader charge is not an oxidation state: in a salt it's usually smaller, and in an alloy it also counts how the atoms share the space.", "Our own script averages the atoms' charges, and gives any maximum of the density on a bond between two like atoms of a non-metal or metalloid to those atoms.", "The remaining notes are on the crystal's structure and ground state.", "The gap in r²SCAN is typically 20 to 30% too narrow, by our tests."], "values": {"mean_charges_e": {"Li": 0.92, "Al": 2.63, "P": 3.91, "O": -1.64, "F": -0.91}, "mean_basin_volumes_Å3": {"Li": 3.2, "Al": 3.1, "P": 2.7, "O": 14.5, "F": 12.1}}, "structure": {"cell": {"a": 5.067, "b": 5.139, "c": 6.921, "alpha": 107.67, "beta": 107.46, "gamma": 98.44}, "sites": [["Li", "2i", 0.2734, 0.6238, 0.2593], ["Al", "1a", 0, 0, 0], ["Al", "1b", 0, 0, 0.5], ["P", "2i", 0.3248, 0.6467, 0.7491], ["O", "2i", 0.1185, 0.6806, 0.8744], ["O", "2i", 0.2553, 0.7889, 0.5809], ["O", "2i", 0.2994, 0.3307, 0.6368], ["O", "2i", 0.3618, 0.2361, 0.0973], ["F", "2i", 0.0904, 0.9262, 0.2528]], "relaxed_in": "r²SCAN", "starting_structure": "a calculated one from the Materials Project"}, "ground_state": {"method": "r²SCAN", "program": "our DFT code", "energy_above_hull_meV_per_atom": 0, "magnetic_order": "none"}, "run_times": {"this_property": ["Our DFT code, r²SCAN single point with Bader charges (16 atoms, 280 k-points): 13 s on 16 vCPUs (Intel Xeon)."]}}